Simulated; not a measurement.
{"formula": "Sr2CoO3Cl", "space_group": "P2_1/m", "property": "magnetic ordering temperature, exchange couplings and magnons", "method": {"name": "r²SCAN linear response, with a classical Monte Carlo", "program": "The DFT code and UppASD 6.0.2", "known_error": "On insulators it came within a fifth of the measured ordering temperature for 10 of 16 in our first test, but within a quarter for only 3 of 11 in a second, where it gave 0.5 to 5 times the measured one."}, "notes": ["The spins are turned slightly, with all the electrons free to relax, and the energy is mapped on E = −Σ J e·e over pairs of unit vectors, so a positive J favours parallel spins.", "The response is on a k-mesh of 72 points, with 292 empty bands and a smearing of 0.05 eV.", "The response leaves out the U with which the crystal was relaxed.", "The Curie–Weiss temperature is much rougher than an ordering temperature, and can have the wrong sign where couplings compete.", "A coupling's neighbours are the number of such pairs that an atom of its first site has, on average.", "With the same couplings, quantum spins S would have mean-field and Curie–Weiss temperatures (S + 1)/S times as large as these classical ones.", "An element's sites are numbered as they come in the structure.", "The remaining notes are on the crystal's structure and ground state.", "A real form can lie above another if it is made at high pressure or temperature. DFT can also misrank two forms, as r²SCAN puts rutile above anatase, and hcp Co above bcc.", "In our tests on oxides, the gap in r²SCAN with a U missed measured ones by 0.5 eV on average, and was about as often too wide as too narrow.", "r²SCAN+U can choose the wrong magnetic order, or give one to a crystal that really has none.", "With a U, an order of the d orbitals can distort a crystal far more than it really does."], "caution": "Some of these results are doubtful; see the notes after them.", "structure": {"cell": {"a": 3.866, "b": 3.973, "c": 14.305, "beta": 90.62}, "sites": [["Sr", "2e", 0.2423, 0.25, 0.342], ["Sr", "2e", 0.2432, 0.25, 0.0987], ["Co", "2e", 0.2637, 0.25, 0.797], ["O", "2e", 0.2387, 0.25, 0.9258], ["O", "2e", 0.7365, 0.25, 0.2252], ["O", "2e", 0.7548, 0.25, 0.7702], ["Cl", "2e", 0.2532, 0.25, 0.5771]], "relaxed_in": "r²SCAN+U (U = 2.3 eV on Co)", "starting_structure": "a measured one from the Crystallography Open Database"}, "values": {"neel_temperature_K": 331, "mean_field_temperature_K": 757, "curie_weiss_temperature_K": -674, "model_keeps_the_order": true, "magnon_bandwidth_meV": 114, "fastest_magnon_speed_km_per_s": 50, "mean_spins_with_what_they_induce_μB": {"Co": 3.56}, "chief_couplings": [{"pair": "Co–Co", "distance_Å": 3.87, "neighbours": 2, "spins": "opposed", "J_meV": -57.0}, {"pair": "Co–Co", "distance_Å": 3.97, "neighbours": 2, "spins": "opposed", "J_meV": -35.3}, {"pair": "Co–Co", "distance_Å": 5.54, "neighbours": 4, "spins": "parallel", "J_meV": 2.7}, {"pair": "Co–Co", "distance_Å": 6.39, "neighbours": 2, "spins": "half opposed", "J_meV": -0.3}]}, "measured": ["The measured magnetic order is antiferromagnetic, with k = (1/2, 1/2, 0), at 3 K, by neutron diffraction, on a powder (Knee et al., Physical Review B, 2003).", "The measured Néel temperature is 330 K, by neutron diffraction, on a powder (Knee et al., Physical Review B, 2003).", "A real order can be non-collinear, or repeat over a longer distance than any of the few arrangements that are calculated."], "ground_state": {"method": "r²SCAN+U", "program": "dft", "energy_above_hull_meV_per_atom": 7, "magnetic_order": "antiferromagnetic"}, "notes_on_the_results": {"notes": ["In this calculation it is an insulator. The moment on O1 (0.27 μB) counts as induced, and not as a spin.", "All of one atom's couplings add up to: Co +196 meV. In such a sum each counts as positive where it favours this order. The model fades them out between 7 and 14 Å, and each sum is of the faded ones, though the chief couplings are given whole. In the model, parallel spins lie 185 meV per spin above this order, with the structure held.", "In the model this order is stable against every small turn, so no spiral, canting or other order lies lower.", "In one direction its order has next to no stiffness, since its layers or chains are hardly coupled or since couplings cancel, and a lone layer or chain of such spins never quite orders. So the Monte Carlo's figure is only an estimate: the temperature at which the order spreads across the finite sample that was simulated, or across one of its layers. Whether and where the real crystal orders would depend on its anisotropy and on quantum fluctuations, which are left out.", "The magnons are from linear spin-wave theory without anisotropy. The long waves' speed in the slowest direction couldn't be settled.", "The remaining notes are on the crystal's structure and ground state.", "The crystal's relaxation began in space group P4/nmm with 14 atoms in the primitive cell, and didn't keep that symmetry.", "The crystal lies 7 meV per atom above another structure of this formula, one from our own calculations in space group Ibca."]}, "run_times": {"this_property": ["r²SCAN single point (28 atoms, 32 k-points, spin-polarised, light settings): 42 s on 16 vCPUs (AMD EPYC).", "r²SCAN single point with exchange couplings (28 atoms, 72 k-points, spin-polarised): 24 min on 16 vCPUs (AMD EPYC).", "UppASD, classical Heisenberg Monte Carlo temperature scan with the model's ground state and spin waves (4 spins and 184 couplings per cell, supercells of some thousands of spins): 61 s on 16 vCPUs (AMD EPYC).", "Together these used 6.9 vCPU-hours."]}}